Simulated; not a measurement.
{"formula": "Cu2HgSnTe2Se2", "space_group": "C2", "property": "electric field gradients and quadrupole couplings", "method": {"name": "r²SCAN+rVV10", "program": "dft", "known_error": "These runs use's own PAW data, which differ from the ground state's."}, "notes": ["The gradients are for atoms at rest. Vzz is the tensor's principal value of largest size. A coupling is the size of eQVzz/h, for the isotope's tabulated quadrupole moment Q (Stone, IAEA, INDC(NDS)-0833, 2021).", "Spin–orbit coupling is left out, which can move the gradients at and beside Hg, Sn and Te. In our tests it moved some heavy elements' by next to nothing, and Bi's in Bi₂Se₃ by over half.", "We haven't compared a gradient at Hg with measurement, so the known error doesn't cover it.", "The remaining notes are on the crystal's structure and ground state.", "r²SCAN+rVV10 puts Cu's and Ag's filled d levels too high, so such a compound's gap is typically 0.6 to 1.1 eV too narrow, and can close."], "caution": "Some of these results are doubtful; see the notes after them.", "values": {"sites": {"Cu": {"Vzz_1e21_V_per_m2": -1.39, "asymmetry": 0.42, "isotope": "63Cu", "quadrupole_coupling_size_MHz": 7.42, "highest_NQR_line_MHz": 3.82}, "Hg": {"Vzz_1e21_V_per_m2": -3.91, "asymmetry": 0.58, "Vzz_axis": "at 84° to its shortest bond (to Se)", "isotope": "201Hg", "quadrupole_coupling_size_MHz": 36.6, "highest_NQR_line_MHz": 19.3}, "Sn": {"Vzz_1e21_V_per_m2": -2.64, "asymmetry": 0.05}, "Te": {"Vzz_1e21_V_per_m2": 35.7, "asymmetry": 0.72}, "Se": {"Vzz_1e21_V_per_m2": 21.2, "asymmetry": 0.62}}}, "structure": {"cell": {"a": 13.254, "b": 6.028, "c": 6.018, "beta": 116.4}, "sites": [["Cu", "4c", 0.2499, 0, 0.2766], ["Hg", "2a", 0, 0.4976, 0], ["Sn", "2b", 0, 0.0284, 0.5], ["Te", "4c", 0.1451, 0.7609, 0.8873], ["Se", "4c", 0.14, 0.2514, 0.3918]], "relaxed_in": "r²SCAN+rVV10", "starting_structure": "a calculated one from the Open Quantum Materials Database"}, "ground_state": {"method": "r²SCAN+rVV10", "program": "dft", "energy_above_hull_meV_per_atom": 23, "magnetic_order": "none"}, "notes_on_the_results": {"notes": ["At Cu, Sn, Te and Se, a coarser mesh of k-points may change the gradient by up to a quarter, or by 0.04 × 10²¹ V/m² where it is small."]}, "run_times": {"this_property": ["r²SCAN+rVV10 single point with electric field gradients (8 atoms, 1,920 k-points): 1.7 min on 16 vCPUs (Intel Xeon).", "r²SCAN+rVV10 single point with electric field gradients on a coarser k-mesh as a check (8 atoms, 864 k-points): 5.2 min on 4 vCPUs (Intel Xeon).", "Together these used 49 vCPU-minutes."]}}